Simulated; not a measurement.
{"material": "amorphous TiO₂ on monolayer MoTe₂", "family": "amorphous insulators on monolayer channels", "design": {"channel": "MoTe2", "host": "Ti", "guest": null, "share": 0.4, "nitrogen": 0}, "what": "one periodic stack of amorphous TiO₂ and monolayer MoTe₂, with two interfaces", "formula": "Mo12Ti47H8O98Te24", "method": "A stack is periodic, with one perfect trigonal prismatic sheet of 12 formula units between the two faces of a film of the insulator. The film was melted and quenched alone by the learned potential PET-MAD, with every mass set to 25 u, and four hydrogens on each face, which extra anions balance (two H₂O in an oxide). Restraints kept it within 21 Å, the anions apart, and each hydrogen on an anion near its face. That potential, with D3's dispersion, laid the sheet on the film and set the stack's height. Then r²SCAN+rVV10 relaxed its atoms for up to about eight steps at Γ, and r²SCAN at one other k-point lined up the sheet and the film's middle by the potentials at their atoms. The insulator's edges are medians over 6 cells of the glass alone, which PET-MAD quenched and r²SCAN relaxed. They are from PBE0 with 1/ε∞ of exact exchange, in one snapshot of PET-MAD's zero-point and 300 K vibrations. The sheet is cut from the 2H crystal, as r²SCAN+rVV10 relaxes that. Its edges are the free sheet's in HSE06, each moved as spin–orbit coupling moves r²SCAN's. The code is our DFT code, but for the crystal, the spin–orbit shifts and the glass's ε∞, which are VASP's.", "check_against_measurements": {"summary": "This method failed its check, against 20 barriers for holes by photoemission on MoS₂ and WS₂ of one or more layers. A change of insulator was 1.31 eV off (root mean square), where 0.5 was allowed and predicting no change gives 1.28. The values were 1.0 eV off, and the worst, one each of TiO₂ and ZnO, 2.5 eV. Three changes of channel on silica were 0.95 eV off, against 0.57. Six conduction edges by internal photoemission were from 0.4 eV too low to 1.4 eV too high. These figures are from before hydrogen was tethered to the anions in the melt. The channel's gap, which the barrier for electrons subtracts, is unchecked, as are the density, the permittivity and the bonds.", "properties": {}}, "caveats": ["The barriers rest on the dipoles of the film's faces, which the potential and the assumed amount of hydrogen set, and the standard errors leave that out. The potential feels no long-range field, and nothing keeps a film unpolarised. So a stack's barriers are for the film's middle, between faces whose own can differ by 2 eV. An insulator that is grown on a sheet may meet it quite differently, and its screening of the sheet's gap isn't included.", "A stack has a gap if r²SCAN gives it over 0.3 eV at its one k-point. The others are averaged in, and the mean is unsound if they are the majority.", "By our own rule, a cell is partly crystallised if its cations' strongest Bragg peak is over half a perfect crystal's. Glassy ones have 0.15 to 0.4 of it, and some lie between.", "The hybrid's gaps of these glasses can miss those of real films by about 2 eV either way. Silica's is 9.9 eV against a measured 8.9 (Afanas'ev and Stesmans, 2000).", "The quick quench leaves defects in some films, such as molecules of water, or silicon with under four anions."], "this_stack": {"electron_barrier_ev": -0.043, "hole_barrier_ev": 3.331, "r2scan_gap_at_one_k_point_ev": 0.627}, "mean_of_all_stacks": {"electron_barrier_ev": -0.216, "hole_barrier_ev": 3.503, "percent_with_a_gap": 81.25}, "partly_crystallised": false, "strongest_bragg_peak_of_the_cations": 0.177, "closest_pair_across_without_hydrogen": {"atoms": "Te–O", "angstrom": 3.0}, "hydrogens_on_no_anion": 0, "quench_ps": 14.7, "structure_from_learned_potential": {"lattice_angstrom": [[12.271, 0.0, 0.0], [-6.135, 10.627, 0.0], [0.0, 0.0, 24.049]], "sites_fractional": [["Mo", 0.1833, 0.6722, 0.0745], ["Te", 0.8474, 0.3362, 0.999], ["Te", 0.8458, 0.3336, 0.1469], ["Mo", 0.3493, 0.004, 0.0754], ["Te", 0.0129, 0.6701, 0.0017], ["Te", 0.015, 0.6688, 0.1498], ["Mo", 0.1826, 0.1708, 0.0743], ["Te", 0.8491, 0.8375, 0.0005], ["Te", 0.8476, 0.8377, 0.1502], ["Mo", 0.3507, 0.5047, 0.0732], ["Te", 0.0153, 0.1698, 0.9995], ["Te", 0.0167, 0.1725, 0.1487], ["Mo", 0.5174, 0.838, 0.0758], ["Te", 0.183, 0.5059, 0.999], ["Te", 0.1849, 0.5053, 0.1466], ["Mo", 0.5159, 0.3372, 0.0739], ["Te", 0.1816, 0.0019, 0.0005], ["Te", 0.1823, 0.0047, 0.1499], ["Mo", 0.6823, 0.6709, 0.0749], ["Te", 0.3488, 0.3364, 0.9992], ["Te", 0.3502, 0.338, 0.1483], ["Mo", 0.8486, 0.0044, 0.0748], ["Te", 0.5175, 0.6729, 0.9996], ["Te", 0.5146, 0.6691, 0.1498], ["Mo", 0.68, 0.168, 0.0731], ["Te", 0.3528, 0.8391, 0.0014], ["Te", 0.349, 0.8371, 0.1502], ["Mo", 0.8468, 0.5023, 0.0746], ["Te", 0.5139, 0.1689, 0.999], ["Te", 0.5165, 0.1713, 0.1491], ["Mo", 0.0146, 0.8374, 0.076], ["Te", 0.6822, 0.5046, 0.9993], ["Te", 0.6813, 0.5032, 0.1493], ["Mo", 0.0157, 0.3376, 0.0734], ["Te", 0.682, 0.002, 0.9991], ["Te", 0.683, 0.0054, 0.1499], ["Ti", 0.709, 0.8821, 0.6669], ["O", 0.2826, 0.0751, 0.5321], ["O", 0.8101, 0.5938, 0.7611], ["O", 0.0733, 0.0085, 0.5943], ["Ti", 0.1453, 0.5024, 0.7309], ["Ti", 0.4373, 0.6405, 0.6818], ["O", 0.1344, 0.2898, 0.3608], ["O", 0.7261, 0.9295, 0.8308], ["O", 0.5515, 0.5322, 0.5781], ["Ti", 0.0973, 0.1133, 0.3915], ["O", 0.9062, 0.2717, 0.3916], ["O", 0.7248, 0.1581, 0.8517], ["O", 0.3007, 0.0727, 0.6404], ["O", 0.9311, 0.0746, 0.3904], ["Ti", 0.4266, 0.131, 0.5835], ["O", 0.0215, 0.2799, 0.4752], ["O", 0.1108, 0.4785, 0.3413], ["Ti", 0.4462, 0.8684, 0.741], ["O", 0.4554, 0.3223, 0.4211], ["O", 0.9424, 0.196, 0.2844], ["O", 0.6527, 0.4403, 0.5102], ["Ti", 0.0444, 0.5909, 0.37], ["O", 0.1941, 0.8928, 0.4717], ["O", 0.6738, 0.4595, 0.3607], ["O", 0.7879, 0.9765, 0.7303], ["O", 0.4682, 0.9373, 0.3398], ["O", 0.3557, 0.8293, 0.8036], ["O", 0.8933, 0.4794, 0.3379], ["O", 0.2964, 0.6403, 0.7171], ["O", 0.9096, 0.5318, 0.6745], ["Ti", 0.4872, 0.3373, 0.4988], ["O", 0.0085, 0.6779, 0.4249], ["Ti", 0.3794, 0.388, 0.6061], ["O", 0.5357, 0.7918, 0.7269], ["O", 0.3899, 0.0741, 0.4047], ["O", 0.3467, 0.5161, 0.6232], ["Ti", 0.7478, 0.0679, 0.7969], ["Ti", 0.382, 0.5696, 0.4353], ["O", 0.9371, 0.8905, 0.7939], ["O", 0.3644, 0.7356, 0.6087], ["Ti", 0.4795, 0.9063, 0.5976], ["O", 0.4488, 0.3622, 0.3128], ["O", 0.0615, 0.7438, 0.8039], ["O", 0.2066, 0.7662, 0.8962], ["Ti", 0.9894, 0.67, 0.6164], ["O", 0.3897, 0.9531, 0.5505], ["O", 0.5984, 0.8107, 0.4291], ["O", 0.7375, 0.7544, 0.7108], ["Ti", 0.1701, 0.1221, 0.6476], ["O", 0.0091, 0.7278, 0.53], ["O", 0.5655, 0.8732, 0.542], ["Ti", 0.8318, 0.1037, 0.3391], ["Ti", 0.8748, 0.386, 0.6347], ["O", 0.8227, 0.6341, 0.6024], ["Ti", 0.5555, 0.0751, 0.381], ["Ti", 0.0318, 0.6008, 0.5009], ["O", 0.7415, 0.9558, 0.3036], ["O", 0.075, 0.5244, 0.4351], ["O", 0.6994, 0.7437, 0.5129], ["O", 0.1536, 0.4194, 0.5594], ["Ti", 0.2764, 0.5979, 0.5616], ["Ti", 0.8562, 0.166, 0.4583], ["O", 0.1386, 0.1399, 0.7907], ["O", 0.2412, 0.9459, 0.758], ["O", 0.5247, 0.1978, 0.7088], ["O", 0.2362, 0.4332, 0.4536], ["Ti", 0.5676, 0.6863, 0.5554], ["O", 0.0754, 0.9542, 0.3887], ["O", 0.5804, 0.7353, 0.6291], ["O", 0.3778, 0.492, 0.3635], ["O", 0.72, 0.1812, 0.321], ["Ti", 0.6595, 0.5783, 0.742], ["Ti", 0.2168, 0.8382, 0.8281], ["O", 0.9941, 0.9196, 0.5027], ["Ti", 0.3593, 0.0072, 0.4794], ["Ti", 0.1047, 0.9814, 0.7802], ["O", 0.0665, 0.1927, 0.6781], ["Ti", 0.0066, 0.8289, 0.4387], ["O", 0.0609, 0.4188, 0.6669], ["O", 0.8771, 0.4488, 0.4916], ["O", 0.64, 0.6606, 0.356], ["O", 0.5371, 0.5563, 0.4443], ["Ti", 0.2898, 0.3476, 0.3209], ["Ti", 0.9681, 0.6263, 0.746], ["O", 0.0678, 0.7493, 0.693], ["O", 0.9174, 0.1846, 0.7847], ["Ti", 0.3439, 0.7656, 0.3408], ["Ti", 0.499, 0.3289, 0.7079], ["Ti", 0.0574, 0.2994, 0.6149], ["Ti", 0.0767, 0.3822, 0.4108], ["Ti", 0.4106, 0.2108, 0.3637], ["Ti", 0.0647, 0.2198, 0.7558], ["O", 0.0042, 0.5462, 0.5824], ["O", 0.4117, 0.6251, 0.5152], ["O", 0.5048, 0.1928, 0.5058], ["O", 0.9072, 0.2724, 0.5972], ["Ti", 0.0699, 0.3595, 0.2863], ["Ti", 0.7276, 0.3239, 0.5033], ["Ti", 0.9173, 0.994, 0.5479], ["O", 0.4919, 0.555, 0.7162], ["O", 0.1842, 0.9749, 0.8543], ["O", 0.6197, 0.9704, 0.6503], ["O", 0.1999, 0.6556, 0.5186], ["O", 0.1694, 0.3854, 0.7661], ["O", 0.0072, 0.4386, 0.2427], ["O", 0.4979, 0.9793, 0.4528], ["Ti", 0.619, 0.1277, 0.6851], ["O", 0.1808, 0.7269, 0.336], ["Ti", 0.6245, 0.9398, 0.4715], ["Ti", 0.5463, 0.4963, 0.3682], ["O", 0.5468, 0.2093, 0.3329], ["Ti", 0.6826, 0.7211, 0.4312], ["O", 0.6625, 0.6757, 0.8103], ["O", 0.3434, 0.295, 0.6748], ["O", 0.1458, 0.8384, 0.6071], ["O", 0.3785, 0.6979, 0.2811], ["O", 0.6845, 0.2808, 0.424], ["O", 0.7514, 0.185, 0.5046], ["O", 0.4818, 0.3031, 0.5897], ["Ti", 0.6814, 0.4898, 0.5945], ["O", 0.2098, 0.261, 0.5925], ["O", 0.8216, 0.9353, 0.6097], ["O", 0.3506, 0.684, 0.4025], ["O", 0.7044, 0.0602, 0.4069], ["O", 0.2466, 0.1731, 0.3411], ["O", 0.806, 0.0047, 0.4916], ["O", 0.6328, 0.4655, 0.6715], ["Ti", 0.7775, 0.8469, 0.7787], ["Ti", 0.1728, 0.2886, 0.5121], ["O", 0.8442, 0.768, 0.4217], ["Ti", 0.1287, 0.9189, 0.545], ["O", 0.7722, 0.2595, 0.6863], ["O", 0.1606, 0.1735, 0.4592], ["O", 0.5512, 0.4135, 0.7709], ["O", 0.108, 0.9956, 0.7013], ["O", 0.0337, 0.5277, 0.7684], ["O", 0.0103, 0.16, 0.5538], ["O", 0.2218, 0.3814, 0.2603], ["O", 0.5485, 0.1037, 0.6124], ["O", 0.3726, 0.9049, 0.6805], ["Ti", 0.2214, 0.9138, 0.6819], ["O", 0.7436, 0.371, 0.5879], ["Ti", 0.7288, 0.3511, 0.3573], ["O", 0.594, 0.0309, 0.7533], ["O", 0.3564, 0.3649, 0.5215], ["H", 0.6791, 0.1591, 0.2852], ["H", 0.6866, 0.8715, 0.317], ["H", 0.9588, 0.4652, 0.2654], ["H", 0.3411, 0.6082, 0.2762], ["H", 0.7626, 0.2479, 0.8491], ["H", 0.1229, 0.7168, 0.9112], ["H", 0.2499, 0.0569, 0.8658], ["H", 0.5805, 0.6598, 0.8217]]}, "structure_after_r2scan": {"lattice_angstrom": [[12.271, 0.0, 0.0], [-6.135, 10.627, 0.0], [0.0, 0.0, 24.049]], "sites_fractional": [["Mo", 0.1898, 0.7412, 0.0673], ["Te", 0.8563, 0.4078, 0.9919], ["Te", 0.8521, 0.4072, 0.1402], ["Mo", 0.3563, 0.0739, 0.067], ["Te", 0.0225, 0.7426, 0.9931], ["Te", 0.0216, 0.7401, 0.1419], ["Mo", 0.1909, 0.2422, 0.0669], ["Te", 0.8565, 0.9086, 0.9922], ["Te", 0.8553, 0.9075, 0.1428], ["Mo", 0.3579, 0.5746, 0.0672], ["Te", 0.0224, 0.2412, 0.9927], ["Te", 0.0241, 0.2414, 0.1414], ["Mo", 0.5232, 0.9078, 0.0674], ["Te", 0.19, 0.5732, 0.9935], ["Te", 0.1907, 0.5746, 0.1419], ["Mo", 0.5239, 0.4076, 0.066], ["Te", 0.1887, 0.0738, 0.9931], ["Te", 0.1902, 0.0754, 0.1421], ["Mo", 0.69, 0.7416, 0.0669], ["Te", 0.3569, 0.4085, 0.9917], ["Te", 0.3594, 0.4083, 0.1413], ["Mo", 0.8557, 0.0739, 0.0675], ["Te", 0.5233, 0.7416, 0.9922], ["Te", 0.524, 0.7415, 0.1422], ["Mo", 0.6878, 0.2391, 0.0659], ["Te", 0.3563, 0.9071, 0.9924], ["Te", 0.3562, 0.9077, 0.1422], ["Mo", 0.8543, 0.5748, 0.0663], ["Te", 0.5218, 0.2395, 0.9912], ["Te", 0.5232, 0.241, 0.1412], ["Mo", 0.0218, 0.9083, 0.0679], ["Te", 0.6893, 0.5754, 0.9912], ["Te", 0.6888, 0.5741, 0.1415], ["Mo", 0.0223, 0.4077, 0.0677], ["Te", 0.6894, 0.0724, 0.9919], ["Te", 0.6893, 0.0752, 0.1422], ["Ti", 0.7085, 0.8678, 0.6702], ["O", 0.2829, 0.0619, 0.5336], ["O", 0.8098, 0.5846, 0.7609], ["O", 0.0735, 0.9955, 0.5965], ["Ti", 0.1406, 0.485, 0.735], ["Ti", 0.4339, 0.6269, 0.6849], ["O", 0.1317, 0.2688, 0.3629], ["O", 0.7269, 0.9204, 0.8335], ["O", 0.5513, 0.5184, 0.5795], ["Ti", 0.0948, 0.0925, 0.3944], ["O", 0.903, 0.2497, 0.3941], ["O", 0.733, 0.1557, 0.8506], ["O", 0.3017, 0.0586, 0.6417], ["O", 0.9295, 0.0543, 0.3951], ["Ti", 0.4277, 0.1175, 0.5853], ["O", 0.0193, 0.2668, 0.4778], ["O", 0.1002, 0.4513, 0.3397], ["Ti", 0.4507, 0.8649, 0.7438], ["O", 0.4527, 0.3057, 0.4226], ["O", 0.937, 0.1661, 0.2885], ["O", 0.6519, 0.4266, 0.5115], ["Ti", 0.0424, 0.5684, 0.368], ["O", 0.1958, 0.8804, 0.4735], ["O", 0.67, 0.4424, 0.3636], ["O", 0.7865, 0.9662, 0.7331], ["O", 0.4668, 0.9186, 0.3427], ["O", 0.3576, 0.8163, 0.8057], ["O", 0.8882, 0.4594, 0.3381], ["O", 0.289, 0.6193, 0.7182], ["O", 0.9094, 0.519, 0.6753], ["Ti", 0.4862, 0.3245, 0.4997], ["O", 0.0105, 0.6602, 0.4238], ["Ti", 0.3801, 0.3742, 0.6077], ["O", 0.5314, 0.7807, 0.7281], ["O", 0.393, 0.0613, 0.4068], ["O", 0.35, 0.503, 0.6252], ["Ti", 0.7525, 0.0597, 0.7989], ["Ti", 0.3795, 0.5532, 0.4371], ["O", 0.9405, 0.8851, 0.7967], ["O", 0.3618, 0.7197, 0.6098], ["Ti", 0.479, 0.8934, 0.6012], ["O", 0.4472, 0.3449, 0.3146], ["O", 0.0585, 0.7439, 0.7983], ["O", 0.1713, 0.7084, 0.8866], ["Ti", 0.9905, 0.6557, 0.6165], ["O", 0.3926, 0.943, 0.5534], ["O", 0.592, 0.7907, 0.4317], ["O", 0.7357, 0.745, 0.7143], ["Ti", 0.1707, 0.1072, 0.6493], ["O", 0.0081, 0.7139, 0.5263], ["O", 0.5626, 0.8575, 0.5452], ["Ti", 0.8262, 0.0773, 0.3432], ["Ti", 0.8746, 0.373, 0.6356], ["O", 0.8232, 0.6197, 0.6023], ["Ti", 0.5534, 0.0562, 0.3827], ["Ti", 0.0316, 0.5856, 0.4983], ["O", 0.7343, 0.9252, 0.3132], ["O", 0.0723, 0.5047, 0.4335], ["O", 0.6943, 0.7296, 0.5157], ["O", 0.1527, 0.4047, 0.5627], ["Ti", 0.2725, 0.5831, 0.5629], ["Ti", 0.8541, 0.1513, 0.462], ["O", 0.1451, 0.1248, 0.7917], ["O", 0.2465, 0.9315, 0.7582], ["O", 0.5252, 0.1854, 0.7106], ["O", 0.233, 0.4165, 0.4556], ["Ti", 0.563, 0.6728, 0.5586], ["O", 0.0715, 0.9332, 0.3931], ["O", 0.5786, 0.722, 0.6325], ["O", 0.374, 0.4716, 0.3668], ["O", 0.7144, 0.155, 0.3249], ["Ti", 0.6562, 0.5662, 0.7465], ["Ti", 0.2139, 0.8174, 0.8293], ["O", 0.9917, 0.9056, 0.5049], ["Ti", 0.3618, 0.9949, 0.481], ["Ti", 0.1095, 0.9649, 0.7822], ["O", 0.0692, 0.1781, 0.6809], ["Ti", 0.0024, 0.8054, 0.4425], ["O", 0.0593, 0.4031, 0.6703], ["O", 0.8768, 0.4356, 0.4927], ["O", 0.6367, 0.6464, 0.358], ["O", 0.5362, 0.5385, 0.4462], ["Ti", 0.2863, 0.3287, 0.3224], ["Ti", 0.9679, 0.6142, 0.7464], ["O", 0.075, 0.7314, 0.6915], ["O", 0.9246, 0.1705, 0.7873], ["Ti", 0.3433, 0.7459, 0.341], ["Ti", 0.4999, 0.3165, 0.711], ["Ti", 0.0575, 0.2848, 0.6184], ["Ti", 0.0746, 0.3609, 0.4103], ["Ti", 0.4109, 0.1964, 0.364], ["Ti", 0.0717, 0.2064, 0.759], ["O", 0.0068, 0.534, 0.583], ["O", 0.4088, 0.6084, 0.5171], ["O", 0.5038, 0.1791, 0.5071], ["O", 0.907, 0.258, 0.6], ["Ti", 0.0604, 0.3303, 0.284], ["Ti", 0.7261, 0.3103, 0.5042], ["Ti", 0.9168, 0.9795, 0.5509], ["O", 0.4912, 0.5444, 0.7202], ["O", 0.1999, 0.9608, 0.8544], ["O", 0.6211, 0.9592, 0.6526], ["O", 0.1991, 0.6399, 0.5174], ["O", 0.1715, 0.3727, 0.7697], ["O", 0.9937, 0.4036, 0.2412], ["O", 0.4972, 0.9634, 0.4557], ["Ti", 0.6216, 0.1172, 0.6865], ["O", 0.181, 0.7049, 0.3351], ["Ti", 0.623, 0.9216, 0.4743], ["Ti", 0.5437, 0.481, 0.3692], ["O", 0.5468, 0.1928, 0.3337], ["Ti", 0.6783, 0.7027, 0.4337], ["O", 0.6654, 0.6673, 0.8134], ["O", 0.3456, 0.2829, 0.6768], ["O", 0.144, 0.8239, 0.6059], ["O", 0.3815, 0.677, 0.284], ["O", 0.6848, 0.2657, 0.4254], ["O", 0.7503, 0.1735, 0.5082], ["O", 0.483, 0.2902, 0.5907], ["Ti", 0.6799, 0.4758, 0.5964], ["O", 0.2093, 0.2459, 0.5948], ["O", 0.821, 0.9191, 0.6127], ["O", 0.3446, 0.6639, 0.4042], ["O", 0.7024, 0.0426, 0.4117], ["O", 0.2448, 0.155, 0.344], ["O", 0.8032, 0.9898, 0.4956], ["O", 0.6293, 0.4527, 0.6736], ["Ti", 0.7802, 0.8395, 0.7822], ["Ti", 0.1701, 0.2726, 0.5138], ["O", 0.8394, 0.7428, 0.4265], ["Ti", 0.1289, 0.9068, 0.545], ["O", 0.7742, 0.2496, 0.6885], ["O", 0.1586, 0.1567, 0.4623], ["O", 0.5526, 0.4026, 0.7742], ["O", 0.1088, 0.9764, 0.7027], ["O", 0.0311, 0.5165, 0.7723], ["O", 0.0092, 0.1462, 0.556], ["O", 0.2173, 0.3578, 0.2619], ["O", 0.5523, 0.0935, 0.6139], ["O", 0.3767, 0.8928, 0.6806], ["Ti", 0.2209, 0.8979, 0.6831], ["O", 0.7433, 0.3577, 0.5892], ["Ti", 0.7238, 0.3329, 0.3578], ["O", 0.5979, 0.0233, 0.7554], ["O", 0.3553, 0.3505, 0.5235], ["H", 0.6783, 0.1361, 0.2879], ["H", 0.6877, 0.8358, 0.3206], ["H", 0.9502, 0.4396, 0.261], ["H", 0.3302, 0.5971, 0.2658], ["H", 0.7714, 0.2455, 0.8544], ["H", 0.0849, 0.6439, 0.8925], ["H", 0.1765, 0.975, 0.8912], ["H", 0.5898, 0.6509, 0.8327]]}, "definitions": "The barrier for holes is the channel's valence edge less the insulator's, and that for electrons is the insulator's conduction edge less the channel's. By our own rule, the glass's valence edge passes over one filled level for every 20 anions, which in oxides usually puts it 0.2 to 0.7 eV under the highest, and with nitrogen can put it further. Its conduction edge passes over up to as many empty levels that are spread over fewer than ten atoms.", "run_times": ["r²SCAN and HSE06 on the channel in our DFT code, 2 runs (3 to 12 atoms): 17 to 235 s each on 16 vCPUs (AMD EPYC, Intel Xeon).", "melt, quench and vibrations of the glass with PET-MAD, 6 runs (105 atoms): 1,273 to 3,228 s each on 4 vCPUs (AMD EPYC, Intel Xeon).", "r²SCAN relaxation of the glass in our DFT code, 6 runs (105 atoms): 143 to 1,404 s each on 16 vCPUs (AMD EPYC, Intel Xeon).", "levels of the glass in our DFT code, once with HSE06 and twice with dielectric-dependent PBE0, 6 runs (105 atoms): 282 to 732 s each on 16 vCPUs (AMD EPYC).", "melt and quench of the film with PET-MAD, 16 runs (153 atoms): 1,891 to 3,538 s each on 4 vCPUs (AMD EPYC).", "relaxation of the sheet on the film with PET-MAD and D3, 16 runs (189 atoms): 398 to 730 s each on 4 vCPUs (AMD EPYC, Intel Xeon).", "r²SCAN+rVV10 relaxation of the stack in our DFT code, 16 runs (189 atoms): 118 to 312 s each on 16 vCPUs (AMD EPYC, Intel Xeon)."]}